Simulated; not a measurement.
{"formula": "Ho2O2(SO4)", "space_group": "C2/c", "property": "Seebeck coefficient against doping and temperature", "of": {"carriers": "holes"}, "method": {"name": "Boltzmann equation at a constant relaxation time, on HSE06's bands without spin–orbit coupling, as our own script fitted them to its levels and r²SCAN's", "program": "Our DFT code and BoltzTraP2 26.3.1", "known_error": "In our only tests with gaps over 1 eV in r²SCAN, on three oxides and TiCoSb, whose gaps reach 2.2 eV, it fell short of all 14 measured coefficients, typically by a third. Those tests were with spin–orbit coupling."}, "notes": ["BoltzTraP2 interpolated the bands from 314 k-points that symmetry leaves distinct, and misses further points near the edges by about 2 meV.", "Each mass is that of one parabolic band with as many holes and the same conductivity or Seebeck coefficient.", "While one sign of carrier conducts, the coefficient depends on how the relaxation time changes with energy, and not on its length. The second set of values has scattering in proportion to the density of states, which in doped crystals missed measurements by more, nearly always falling short, and sometimes had the wrong sign.", "Doping only moves the Fermi level in the static crystal's bands, which is crude at 10²¹ per cm³. Phonon drag and polarons are left out, and whether the crystal can be so doped or so heated isn't calculated.", "The remaining notes are on the crystal's structure and ground state.", "Ho is calculated as trivalent, with its 4f electrons held in the core, so their moment and levels are left out. Its PAW file is pslibrary's, regenerated with an added f projector that was set by agreement with VASP.", "The gap in r²SCAN is usually too narrow, but the 4f levels that are left out, above all Pr's and Tb's, can really lie inside a wide gap, and make the real one narrower still."], "caution": "Some of these results are doubtful; see the notes after them.", "values": {"net_doping_per_cm3": [1e+18, 1e+19, 1e+20, 1e+21], "seebeck_coefficient_microvolt_per_K": {"300 K": [777, 578, 380, 184], "600 K": [828, 629, 431, 231], "900 K": [847, 649, 450, 250]}, "seebeck_coefficient_with_scattering_by_density_of_states_microvolt_per_K": {"300 K": [757, 558, 360, 166], "600 K": [819, 621, 422, 225], "900 K": [847, 648, 450, 251]}, "seebeck_coefficient_by_axis_microvolt_per_K": {"best conducting": {"300 K": [778, 580, 381, 186], "600 K": [829, 630, 432, 232], "900 K": [847, 648, 450, 249]}, "second": {"300 K": [775, 577, 378, 181], "600 K": [825, 626, 428, 228], "900 K": [846, 647, 449, 249]}, "third": {"300 K": [768, 570, 374, 194], "600 K": [863, 665, 468, 273], "900 K": [905, 708, 510, 312]}}, "conductivity_over_relaxation_time_1e18_per_ohm_m_s": {"300 K": [0.013, 0.13, 1.3, 13], "600 K": [0.011, 0.11, 1.1, 11], "900 K": [0.0092, 0.092, 0.92, 8.9]}, "conductivity_over_relaxation_time_by_axis_1e18_per_ohm_m_s": {"best conducting": {"300 K": [0.022, 0.22, 2.2, 22], "600 K": [0.019, 0.19, 1.9, 19], "900 K": [0.016, 0.16, 1.6, 16]}, "second": {"300 K": [0.016, 0.16, 1.6, 16], "600 K": [0.013, 0.13, 1.3, 13], "900 K": [0.011, 0.11, 1.1, 11]}, "third": {"300 K": [0.00032, 0.0032, 0.031, 0.29], "600 K": [0.0003, 0.003, 0.03, 0.3], "900 K": [0.00032, 0.0032, 0.032, 0.32]}}, "fermi_level_below_the_valence_band_top_eV": {"300 K": [-0.18, -0.12, -0.06, 0.01], "600 K": [-0.4, -0.28, -0.16, -0.03], "900 K": [-0.64, -0.46, -0.28, -0.09]}, "conductivity_mass_in_electron_masses": {"300 K": [2.2, 2.2, 2.2, 2.2], "600 K": [2.6, 2.6, 2.6, 2.6], "900 K": [3.1, 3.1, 3.1, 3.2]}, "seebeck_mass_in_electron_masses": {"300 K": [9.0, 9.0, 8.9, 8.3], "600 K": [6.6, 6.6, 6.6, 6.3], "900 K": [5.2, 5.2, 5.1, 4.9]}, "highest_power_factor_over_relaxation_time_1e10_W_per_m_K2_s": {"300 K": 43, "600 K": 57, "900 K": 56}, "doping_at_that_power_factor_per_cm3": {"300 K": 1e+21, "600 K": 1e+21, "900 K": 1e+21}, "seebeck_coefficient_at_that_power_factor_microvolt_per_K": {"300 K": 184, "600 K": 231, "900 K": 250}, "gap_of_these_bands_eV": 7.14}, "structure": {"cell": {"a": 13.266, "b": 4.13, "c": 7.959, "beta": 108.04}, "sites": [["Ho", "8f", 0.1718, 0.0098, 0.0847], ["S", "4e", 0, 0.4449, 0.25], ["O", "8f", 0.0003, 0.2313, 0.4007], ["O", "8f", 0.0957, 0.3537, 0.7989], ["O", "8f", 0.245, 0.4801, 0.6229]], "relaxed_in": "r²SCAN", "starting_structure": "a calculated one from the Open Quantum Materials Database"}, "ground_state": {"method": "r²SCAN", "program": "our DFT code", "energy_above_hull_meV_per_atom": 0, "magnetic_order_without_4f_moments": "none"}, "notes_on_the_results": {"notes": ["The bands are r²SCAN's, corrected by a fit to HSE06's own levels at 60 k-points. Near the edges the fit misses a point that is left out of it by about 2 meV, on average.", "The bands have a gap of 7.14 eV, against a gap of 6.08 eV in r²SCAN. The 4f electrons of Ho are held in the core. That leaves out their moments, which would scatter the carriers, and their levels, which may lie in the gap and trap them.", "Within 0.3 eV of their top, the valence bands have maxima at a point near k = (0.76, 0.26, −0.38) (2 valleys), at a point near k = (0.92, 0.23, −0.5) (2 valleys, 0.01 eV lower) and at Γ (one valley, 0.17 eV lower). Here k is in the reciprocal axes of the conventional cell. Valleys with a barrier of under 15 meV between them count as one.", "These bands leave out spin–orbit coupling, which our DFT code can't give with the PAW files that we made to hold 4f in the core. It would change the coefficient wherever it splits or moves a band's edge. In VASP's r²SCAN, the bands have a gap of 6.07 eV with it, and a gap of 6.09 eV without.", "The values without an axis are for grains of all orientations side by side. In so low a symmetry the axes are the conductivity's principal ones, which are found anew at each doping and temperature. It can conduct under 5% as well along the third as it does at best, so the coefficient there is of little use.", "The highest power factor is sought among the dopings of 10¹⁷ to 10²¹ per cm³ that give the coefficient the carriers' own sign, and leave the Fermi level within 0.5 eV of the gap. At 300, 600 and 900 K it is still rising at one of those limits."]}, "run_times": {"this_property": ["Our DFT code, r²SCAN single point with band energies, 3 runs (18 atoms, 60 k-points): from 13 s (bands at 58 k-points) to 28 s (bands at 149 k-points) on 16 vCPUs (Intel Xeon), summing to 64 s.", "Our DFT code, r²SCAN single point with band energies, 2 runs (18 atoms, 60 k-points): 14 s (bands at 12 k-points) and 16 s (bands at 11 k-points) on 4 vCPUs (Intel Xeon).", "Gaussian-process model of a hybrid's correction to the bands, 3 runs: 2 to 3 s each on 4 vCPUs (AMD EPYC), summing to 7 s.", "Our DFT code, HSE06 single point with band energies, 2 runs (18 atoms, 30 k-points, light settings): 2.4 min (bands at 20 k-points) and 8.0 min (bands at 28 k-points) on 16 vCPUs.", "BoltzTraP2, band interpolation and Boltzmann transport (18 atoms, 14 bands, 314 irreducible k-points): 4 s on 4 vCPUs (AMD EPYC).", "BoltzTraP2, band interpolation and search for valleys (18 atoms, 14 bands, 314 irreducible k-points): 2 s on 4 vCPUs (AMD EPYC).", "Together these used 3.1 vCPU-hours."]}}